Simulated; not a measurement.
{"formula": "CuGa2AsTe2", "space_group": "I-4m2", "property": "Raman spectrum", "method": {"name": "harmonic modes at Γ, from force constants by displacements in r²SCAN+rVV10, and Born charges and Raman tensors by perturbation theory in r²SCAN, with Placzek's formula for a powder's areas at 532 nm and 300 K, off resonance", "program": "The DFT code, with our own scripts for the modes, their symmetries and their areas", "known_error": "In our tests on 40 insulators, half of 110 measured Raman lines were met within 1.4%, and nine in ten within 7%."}, "notes": ["Strongest means of largest area. Widths aren't calculated, and a narrow line may stand taller.", "Copper's filled 3d levels lie too high in r²SCAN, which often makes the gap far too narrow, so the electrons' response may be several times too large.", "Stability away from Γ wasn't calculated.", "The values leave out spin–orbit coupling.", "The remaining notes are on the crystal's structure and ground state.", "The ground state's two gaps alone don't show whether spin–orbit coupling has inverted the bands.", "r²SCAN+rVV10 puts Cu's and Ag's filled d levels too high, so such a compound's gap is typically 0.6 to 1.1 eV too narrow, and can close.", "With spin–orbit coupling a gap in r²SCAN+rVV10 is usually too narrow, unless the bands are inverted, so it needn't be nearer the real one than the gap without."], "caution": "Some of these results are doubtful; see the notes after them.", "values": {"lines_allowed_by_symmetry": 10, "strongest_line_cm-1": null, "strongest_line_percent_of_area": null, "strongest_line_efficiency_1e-9_per_cm_per_sr": null, "total_efficiency_1e-9_per_cm_per_sr": null, "lines": [{"frequency_cm-1": 54, "symmetry": "E", "area_percent_of_strongest": null, "kinetic_energy_and_motion": "Te 46%, Cu 27%, Ga 17%"}, {"frequency_cm-1": 68, "symmetry": "E", "area_percent_of_strongest": null, "kinetic_energy_and_motion": "Ga 50%, Te 29%, As 21%"}, {"frequency_cm-1": 124, "symmetry": "A1", "area_percent_of_strongest": null, "kinetic_energy_and_motion": "Te 81%, Ga 19%"}, {"frequency_cm-1": 143, "symmetry": "B2", "area_percent_of_strongest": null, "kinetic_energy_and_motion": "Cu 53%, As 28%"}, {"frequency_cm-1": 180, "symmetry": "B2", "area_percent_of_strongest": null, "kinetic_energy_and_motion": "Te 45%, Cu 35%, As 16%; stretches Cu–Te"}, {"frequency_cm-1": 186, "symmetry": "E", "area_percent_of_strongest": null, "kinetic_energy_and_motion": "Cu 60%, Te 39%; stretches Cu–Te"}, {"frequency_cm-1": 198, "symmetry": "E", "area_percent_of_strongest": null, "kinetic_energy_and_motion": "Ga 61%, Te 37%"}, {"frequency_cm-1": 238, "symmetry": "A1", "area_percent_of_strongest": null, "kinetic_energy_and_motion": "Ga 81%, Te 19%"}, {"frequency_cm-1": 244, "symmetry": "E", "area_percent_of_strongest": null, "kinetic_energy_and_motion": "As 55%, Ga 45%; stretches Ga–As"}, {"frequency_cm-1": 253, "symmetry": "B2", "area_percent_of_strongest": null, "kinetic_energy_and_motion": "Ga 55%, As 42%; stretches Ga–As"}], "optical_modes_by_where_symmetry_allows_them": {"Raman": "2A1", "Raman and infrared": "3B2 + 5E"}, "mean_electronic_permittivity": 12.34}, "structure": {"cell": {"a": 4.141, "c": 17.755}, "sites": [["Cu", "2a", 0, 0, 0], ["Ga", "4e", 0, 0, 0.3266], ["As", "2c", 0, 0.5, 0.25], ["Te", "4f", 0, 0.5, 0.582]], "relaxed_in": "r²SCAN+rVV10", "starting_structure": "a calculated one, made by putting other elements into a structure from the Materials Project or the Crystallography Open Database and relaxing it with the learned potential PET-OMat"}, "ground_state": {"method": "r²SCAN+rVV10", "program": "dft", "energy_above_hull_meV_per_atom": 17, "magnetic_order": "none"}, "notes_on_the_results": {"notes": ["In r²SCAN+rVV10 the least direct gap is only 0.41 eV, which is too small for us to rely on a response of third order. So the lines' areas are unsettled, and nothing that rests on them counts as a value.", "By the unsettled areas, the line of largest area, at 238 cm⁻¹ and of symmetry A1, has an efficiency of 13739 × 10⁻⁹ per cm and steradian, and 29% of the area of all the transverse lines. Together, they have 47835 in the same unit.", "The line at 124 cm⁻¹ is 91% as strong as the strongest, so a small error could make them change places.", "With a least direct gap of only 0.41 eV in r²SCAN+rVV10, the Raman strengths are rough, and in our test a gap of 1.2 eV gave ZnO the wrong strongest line. They grow fast as a gap narrows, so any error in the gap shows in them, and a laser of 2.33 eV that is near the real gap, or above it, gives other strengths, by resonance.", "Polar modes are given at their transverse frequencies, with only the Raman area that is scattered within about 15 cm⁻¹ of those. Their longitudinal and oblique waves scatter at other frequencies, up to 262 cm⁻¹, and are left out of the lines, the total and the shares."]}, "run_times": {"this_property": ["r²SCAN+rVV10 finite-difference Γ-point phonons with their ground state (6 atoms, 243 k-points): 59 s on 16 vCPUs (AMD EPYC).", "r²SCAN DFPT permittivity and Born charges with their ground state (6 atoms, 243 k-points, 3,087-point k-mesh for the density and further k-points of its own for the field's response): 34 s on 16 vCPUs (AMD EPYC).", "r²SCAN DFPT Raman tensors and χ⁽²⁾ with their ground state (6 atoms, 64 k-points, 1,728-point k-mesh for the density and further k-points of its own for the field's response): 12 min on 16 vCPUs (AMD EPYC).", "Together these used 3.5 vCPU-hours."]}}